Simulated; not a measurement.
{"formula": "LiNb3O8", "space_group": "Cmcm", "property": "phonon spectrum", "method": {"name": "harmonic phonons by finite displacements in r²SCAN", "program": "Our DFT code for the forces and phonopy 4.13 for the interpolation, with our own scripts for the force constants and sums", "known_error": "In our tests of r²SCAN, 11 of 136 crystals with a measured structure had an imaginary mode, and in 7 crystals whose lowest mode was at 20i to 73i cm⁻¹, VASP's lay within 9 cm⁻¹ of it."}, "notes": ["The LO–TO splitting is from Born charges and ε∞ found by perturbation theory in our DFT code with r²SCAN.", "The optical frequencies at Γ are without the shift of the longitudinal modes.", "The zone's boundary is listed only where a wave doubles the cell.", "A negative frequency is an imaginary one.", "Wavevectors q are in the reciprocal axes of the conventional cell. After ≡ comes the shortest equivalent one.", "The remaining notes are on the crystal's structure and ground state.", "In a wide-gap oxide of Ti, V, Nb, Ta, Mo or W, the gap in r²SCAN is typically 0 to 15% below the measured edge of absorption, by our tests."], "caution": "Some of these results are doubtful; see the notes after them.", "values": {"has_imaginary_modes": null, "highest_frequency_cm-1": 1021, "optical_frequencies_at_gamma_cm-1": [56, 74, 81, 83, 84, 104, 115, 120, 131, 144, 150, 161, 162, 172, 188, 188, 194, 195, 218, 220, 227, 229, 236, 239, 242, 242, 247, 250, 258, 266, 276, 281, 289, 290, 296, 305, 319, 322, 324, 351, 362, 420, 425, 444, 455, 459, 461, 484, 489, 490, 497, 502, 524, 549, 552, 563, 578, 590, 613, 632, 637, 792, 849, 889, 915, 938, 953, 993, 1017], "highest_longitudinal_frequency_at_gamma_cm-1": 1021, "frequencies_at_zone_boundary_cm-1": {"q = (1, 0, 0) ≡ (0, 1, 0)": [-10, 32, 59, 70, 73, 76, 79, 108, 109, 113, 119, 135, 136, 139, 146, 150, 183, 188, 189, 193, 194, 200, 219, 227, 231, 235, 236, 246, 250, 255, 256, 261, 261, 279, 285, 288, 290, 296, 304, 322, 323, 324, 350, 371, 421, 423, 441, 457, 477, 484, 488, 490, 491, 497, 518, 531, 549, 552, 564, 589, 606, 617, 632, 637, 815, 820, 889, 947, 948, 993, 1005, 1017], "q = (0, 0, 1/2)": [40, 40, 64, 64, 79, 79, 106, 106, 119, 119, 122, 122, 133, 133, 156, 156, 179, 179, 182, 182, 200, 200, 227, 227, 234, 234, 251, 251, 256, 256, 266, 266, 277, 277, 284, 284, 291, 291, 317, 317, 334, 334, 366, 366, 414, 414, 456, 456, 461, 461, 483, 483, 494, 494, 532, 532, 551, 551, 559, 559, 635, 635, 680, 680, 836, 836, 900, 900, 975, 975, 1015, 1015], "q = (1, 0, 1/2) ≡ (0, 1, 1/2)": [40, 40, 55, 55, 79, 79, 101, 101, 122, 122, 127, 127, 133, 133, 152, 152, 180, 180, 190, 190, 200, 200, 225, 225, 227, 227, 245, 245, 262, 262, 267, 267, 279, 279, 284, 284, 291, 291, 319, 319, 327, 327, 363, 363, 419, 419, 456, 456, 467, 467, 482, 482, 494, 494, 528, 528, 551, 551, 558, 558, 635, 635, 684, 684, 807, 807, 914, 914, 978, 978, 1010, 1010], "q = (1/2, 1/2, 0)": [75, 90, 111, 114, 117, 127, 130, 135, 144, 145, 149, 150, 158, 168, 179, 180, 187, 204, 214, 223, 230, 231, 242, 256, 257, 263, 266, 274, 281, 281, 317, 318, 325, 328, 338, 341, 345, 346, 356, 357, 371, 379, 395, 396, 399, 402, 402, 405, 425, 426, 470, 472, 475, 480, 508, 526, 547, 549, 640, 643, 644, 644, 772, 784, 817, 833, 906, 915, 937, 942, 964, 965], "q = (1/2, 1/2, 1/2)": [104, 104, 112, 112, 126, 126, 135, 135, 140, 140, 158, 158, 169, 169, 174, 174, 187, 187, 220, 220, 229, 229, 245, 245, 260, 260, 275, 275, 277, 277, 316, 316, 322, 322, 340, 340, 346, 346, 366, 366, 374, 374, 392, 392, 397, 397, 414, 414, 420, 420, 466, 466, 486, 486, 515, 515, 548, 548, 641, 641, 647, 647, 787, 787, 815, 815, 912, 912, 951, 951, 956, 956]}, "dispersion_cm-1": {"(ζ, 0, 0)": {"ζ = 0": [0, 0, 0, 56, 74, 81, 83, 84, 104, 118, 120, 135, 144, 150, 161, 162, 172, 188, 188, 195, 196, 218, 220, 227, 229, 236, 239, 242, 247, 250, 258, 266, 276, 281, 289, 290, 296, 305, 314, 319, 322, 324, 351, 362, 420, 425, 444, 455, 459, 461, 484, 489, 490, 502, 524, 549, 552, 563, 578, 590, 613, 632, 637, 792, 813, 849, 889, 915, 938, 953, 993, 1017], "ζ = 1/12*": [-27, -17, 59, 74, 82, 84, 96, 97, 114, 123, 130, 139, 149, 157, 159, 164, 186, 191, 197, 200, 205, 219, 219, 224, 230, 231, 240, 245, 249, 251, 265, 267, 273, 282, 286, 290, 299, 308, 318, 320, 327, 328, 354, 369, 416, 422, 440, 448, 450, 457, 483, 488, 498, 511, 520, 548, 551, 561, 582, 586, 615, 636, 655, 793, 813, 847, 890, 914, 937, 952, 991, 1014], "ζ = 1/2*": [75, 89, 109, 117, 119, 122, 135, 136, 137, 147, 147, 152, 159, 168, 179, 179, 187, 204, 214, 223, 230, 231, 242, 252, 263, 264, 266, 270, 281, 281, 317, 319, 326, 327, 338, 341, 344, 346, 356, 357, 372, 379, 395, 397, 399, 402, 402, 405, 425, 426, 470, 472, 475, 480, 508, 527, 547, 549, 640, 643, 644, 644, 772, 784, 817, 833, 906, 915, 937, 941, 964, 965], "ζ = 1": [-10, 32, 59, 70, 73, 76, 79, 108, 109, 113, 119, 135, 136, 139, 146, 150, 183, 188, 189, 193, 194, 200, 219, 227, 231, 235, 236, 246, 250, 255, 256, 261, 261, 279, 285, 288, 290, 296, 304, 322, 323, 324, 350, 371, 421, 423, 441, 457, 477, 484, 488, 490, 491, 497, 518, 531, 549, 552, 564, 589, 606, 617, 632, 637, 815, 820, 889, 947, 948, 993, 1005, 1017]}, "(0, ζ, 0)": {"ζ = 0": [0, 0, 0, 56, 74, 81, 83, 84, 104, 115, 120, 131, 144, 150, 161, 162, 172, 188, 188, 194, 195, 218, 223, 229, 234, 236, 239, 242, 242, 247, 250, 258, 266, 280, 281, 289, 290, 296, 305, 319, 322, 324, 351, 374, 420, 425, 455, 455, 459, 484, 489, 490, 497, 502, 504, 538, 549, 552, 563, 578, 613, 617, 633, 637, 792, 849, 889, 938, 953, 993, 1001, 1021], "ζ = 1/2*": [-7, 22, 47, 57, 75, 75, 80, 96, 108, 112, 119, 134, 144, 145, 154, 156, 175, 188, 188, 193, 194, 211, 218, 228, 235, 236, 237, 245, 245, 250, 255, 260, 262, 280, 283, 289, 290, 296, 304, 320, 323, 324, 351, 373, 420, 424, 446, 458, 468, 484, 488, 490, 497, 497, 510, 535, 549, 552, 563, 583, 610, 617, 633, 637, 799, 839, 889, 941, 952, 993, 1003, 1019], "ζ = 1": [-10, 32, 59, 70, 73, 76, 79, 108, 109, 113, 119, 135, 136, 139, 146, 150, 183, 188, 189, 193, 194, 200, 219, 227, 231, 235, 236, 246, 250, 255, 256, 261, 261, 279, 285, 288, 290, 296, 304, 322, 323, 324, 350, 371, 421, 423, 441, 457, 477, 484, 488, 490, 491, 497, 518, 531, 549, 552, 564, 589, 606, 617, 632, 637, 815, 820, 889, 947, 948, 993, 1005, 1017]}, "(0, 0, ζ)": {"ζ = 0": [0, 0, 0, 56, 74, 81, 83, 84, 104, 115, 120, 131, 144, 150, 161, 162, 172, 188, 188, 194, 195, 220, 227, 229, 236, 239, 242, 242, 247, 250, 258, 266, 274, 276, 281, 289, 293, 296, 319, 322, 324, 351, 355, 362, 420, 425, 444, 455, 459, 461, 489, 490, 491, 497, 502, 524, 549, 552, 563, 590, 613, 633, 637, 726, 827, 849, 889, 915, 953, 993, 1013, 1017], "ζ = 1/4*": [21, 33, 52, 58, 76, 80, 84, 94, 113, 118, 121, 130, 141, 142, 150, 166, 172, 182, 184, 197, 199, 207, 223, 228, 234, 234, 249, 250, 254, 260, 260, 260, 274, 277, 285, 286, 292, 292, 317, 321, 328, 341, 363, 365, 415, 422, 451, 457, 458, 462, 485, 487, 491, 496, 513, 533, 550, 551, 562, 570, 633, 637, 639, 714, 830, 844, 892, 910, 960, 988, 1014, 1016], "ζ = 1/2": [40, 40, 64, 64, 79, 79, 106, 106, 119, 119, 122, 122, 133, 133, 156, 156, 179, 179, 182, 182, 200, 200, 227, 227, 234, 234, 251, 251, 256, 256, 266, 266, 277, 277, 284, 284, 291, 291, 317, 317, 334, 334, 366, 366, 414, 414, 456, 456, 461, 461, 483, 483, 494, 494, 532, 532, 551, 551, 559, 559, 635, 635, 680, 680, 836, 836, 900, 900, 975, 975, 1015, 1015]}}, "density_of_states": {"bin_width_cm-1": 100, "percent_of_modes": [6, 20, 22, 16, 11, 8, 5, 2, 3, 7, 1], "percent_imaginary": 0.1}, "mean_frequency_cm-1": null, "zero_point_energy_meV_per_atom": null, "vibrational_entropy_J_per_K_mol_atoms": null, "isochoric_heat_capacity_J_per_K_mol_atoms": null}, "structure": {"cell": {"a": 3.804, "b": 20.675, "c": 8.832}, "sites": [["Li", "4c", 0, 0.0139, 0.25], ["Nb", "4c", 0, 0.2596, 0.25], ["Nb", "8f", 0, 0.1274, 0.5562], ["O", "4c", 0, 0.788, 0.25], ["O", "4c", 0, 0.9208, 0.25], ["O", "8f", 0, 0.0645, 0.0746], ["O", "8f", 0, 0.2039, 0.0919], ["O", "8f", 0, 0.3469, 0.0909]], "relaxed_in": "r²SCAN", "starting_structure": "a guess, made by putting other elements into another crystal's structure, and relaxing or resizing it with learned potentials"}, "ground_state": {"method": "r²SCAN", "program": "our DFT code", "energy_above_hull_meV_per_atom": 36, "magnetic_order": "none"}, "notes_on_the_results": {"notes": ["The force constants are from frozen waves at 6 distinct wavevectors, on a superlattice that is at least 7 Å across. One more wave was calculated, where the interpolation was imaginary.", "It isn't settled whether any mode is imaginary. The lowest calculated mode is 10i cm⁻¹ at the zone-boundary point q = (1, 0, 0) ≡ (0, 1, 0). That mode's stiffness is within the calculation's noise of zero. It has 69% of its kinetic energy on Nb and 31% on O, and moves the atoms mostly along a.", "The sums over the modes don't count as values, since they need every mode to be real, which is in doubt. With every imaginary mode taken as a real one of the same size, the sums over the zone give a mean frequency of 385 cm⁻¹, a zero-point energy of 71.7 meV per atom, and at 298 K an entropy of 18.9 and a heat capacity of 18.5 J/(K·mol of atoms). The lowest gap in the spectrum runs from 849 to 889 cm⁻¹.", "The dispersion's lines are in the reciprocal axes of the conventional cell, and run from Γ up to the wave that doubles the primitive cell. A point with * is interpolated, which is least sure for the lowest branches, and can make a real mode imaginary. At ζ = 0 the longitudinal modes have their shift for that direction. On a superlattice under 10 Å across, a low mode with * can be off by half or more, as one was in our test of HfVGe. A mode with * that lies below the lowest calculated one may be the interpolation's own error. Here the interpolation may well make the lowest modes too soft.", "The remaining notes are on the crystal's structure and ground state.", "The crystal lies 36 meV per atom above another structure of this formula, a measured one (COD 9015591) in space group P2_1/c."]}, "run_times": {"this_property": ["Our DFT code, r²SCAN single point, 2 runs (24 atoms): 25 s (80 k-points) and 26 s (72 k-points) on 4 vCPUs (AMD EPYC).", "Our DFT code, r²SCAN single point, 121 runs: from 9 s (24 atoms, 80 k-points) to 2.6 min (192 atoms, 9 k-points) on 16 vCPUs, summing to 1.7 h.", "Our DFT code, r²SCAN DFPT permittivity and Born charges with their ground state (24 atoms, 36 k-points, further k-points of its own for the field's response): 23 s on 16 vCPUs (AMD EPYC).", "phonopy, phonon spectrum and thermal properties from given force constants (24 atoms): 22 s on 4 vCPUs (Intel Xeon).", "phonopy, phonon density of states from given force constants (24 atoms): 8 s on 4 vCPUs (Intel Xeon).", "phonopy, phonon dispersion from given force constants (24 atoms): 3 s on 4 vCPUs (Intel Xeon).", "Together these used 28 vCPU-hours."]}}